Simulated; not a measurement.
{"formula": "HfNbMn2", "space_group": "I4/mmm", "property": "electric field gradients and quadrupole couplings", "method": {"name": "r²SCAN", "program": "dft", "known_error": "In our tests on 74 crystals, none a known magnet or with a U, 83 quadrupole couplings lay typically 10% from the measured ones, but small ones can be far off, and in four salts with nearly degenerate d orbitals Fe's Mössbauer splittings were mostly 1.6 to 3 times too large."}, "notes": ["The gradients are for atoms at rest. Vzz is the tensor's principal value of largest size. A coupling is the size of eQVzz/h, for the isotope's tabulated quadrupole moment Q (Stone, IAEA, INDC(NDS)-0833, 2021).", "Spin–orbit coupling is left out, which can move the gradients at and beside Hf. In our tests it moved some heavy elements' by next to nothing, and Bi's in Bi₂Se₃ by over half.", "The gradients are those of the magnetic state, whose order, uneven filling of the orbitals or slight distortion can give a site a gradient or an asymmetry that the structure's symmetry forbids. Where it makes a site's atoms differ, the largest is given. An NQR line leaves out the hyperfine field of that order, which would split it.", "The remaining notes are on the crystal's structure and ground state.", "r²SCAN can give a metal moments that are too large, or that the real one lacks, and can choose the wrong order.", "r²SCAN's large moments on Mn made several metals' volumes over 5% too large in our tests."], "caution": "Some of these results are doubtful; see the notes after them.", "values": {"sites": {"Hf": {"Vzz_1e21_V_per_m2": 4.45, "asymmetry": 0.0, "isotope": "177Hf", "quadrupole_coupling_size_MHz": 363, "highest_NQR_line_MHz": 77.7}, "Nb": {"Vzz_1e21_V_per_m2": -2.55, "asymmetry": 0.0, "Vzz_axis": "along c", "isotope": "93Nb", "quadrupole_coupling_size_MHz": 19.8, "highest_NQR_line_MHz": 3.29}, "Mn": {"Vzz_1e21_V_per_m2": -1.33, "asymmetry": 0.0, "isotope": "55Mn", "quadrupole_coupling_size_MHz": 10.6, "highest_NQR_line_MHz": 3.19}}}, "structure": {"cell": {"a": 4.166, "c": 7.847}, "sites": [["Hf", "2a", 0, 0, 0], ["Nb", "2b", 0, 0, 0.5], ["Mn", "4d", 0, 0.5, 0.25]], "relaxed_in": "r²SCAN", "starting_structure": "a calculated one from the Alexandria database"}, "ground_state": {"method": "r²SCAN", "program": "dft", "energy_above_hull_meV_per_atom": 125, "magnetic_order": "antiferromagnetic"}, "notes_on_the_results": {"notes": ["By Löwdin's projections, Nb's d orbitals hold 4.64 electrons, and dxy + dx²−y² − (dxz + dyz)/2 − dz² is +0.06, with z along the axis of Vzz. These counts move charge from anions to cations, so they compare only between sites with like neighbours, and to about 0.03 electron. A positive imbalance makes Vzz more positive, but uneven p orbitals, which aren't counted, often outweigh it.", "At Hf and Mn, a coarser mesh of k-points may change the gradient by up to a quarter, or by 0.04 × 10²¹ V/m² where it is small.", "The remaining notes are on the crystal's structure and ground state.", "The crystal's relaxation began in space group Fm-3m with 4 atoms in the primitive cell, and didn't keep that symmetry.", "Against the structure on which the magnetic orders were first compared, the lowest one's relaxation strains the crystal by up to 17.2%."]}, "run_times": {"this_property": ["r²SCAN single point with electric field gradients, 2 runs (8 atoms, spin-polarised): 24 s (1,352 k-points) and 32 s (2,744 k-points) on 16 vCPUs (AMD EPYC).", "r²SCAN single point (8 atoms, 648 k-points, spin-polarised): 43 s on 4 vCPUs (AMD EPYC).", "Together these used 18 vCPU-minutes."]}}